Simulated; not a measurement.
{"formula": "Ce2Te4O11Cl2", "space_group": "P-1", "property": "band gap under pressure", "method": {"name": "r²SCAN, from cells of slightly less and more volume with the shape and atoms relaxed, at 0 K", "program": "dft", "known_error": "In our tests of r²SCAN on nine mostly stiff crystals without moments, the gap's dE/d ln V was on average 1.0 eV from the measured one and its dE/dP 7 meV per GPa, though a soft crystal's error per GPa can be many times that."}, "notes": ["The slopes leave out spin–orbit coupling, which can change them.", "The remaining notes are on the crystal's structure and ground state.", "The gap in r²SCAN is typically 20 to 30% too narrow, by our tests.", "With spin–orbit coupling a gap in r²SCAN is usually too narrow, so it needn't be nearer the real one than the gap without."], "caution": "Some of these results are doubtful; see the notes after them.", "structure": {"cell": {"a": 8.168, "b": 9.762, "c": 10.615, "alpha": 109.41, "beta": 108.99, "gamma": 98.22}, "sites": [["Ce", "2i", 0.1185, 0.3898, 0.3815], ["Ce", "2i", 0.3791, 0.1179, 0.1132], ["Te", "2i", 0.0364, 0.7392, 0.0475], ["Te", "2i", 0.2453, 0.9841, 0.6935], ["Te", "2i", 0.3005, 0.4648, 0.7605], ["Te", "2i", 0.4922, 0.234, 0.5021], ["Cl", "2i", 0.1343, 0.9019, 0.3922], ["Cl", "2i", 0.3935, 0.6192, 0.1222], ["O", "2i", 0.0087, 0.3532, 0.1507], ["O", "2i", 0.0653, 0.8193, 0.653], ["O", "2i", 0.1018, 0.4908, 0.6192], ["O", "2i", 0.1562, 0.175, 0.9742], ["O", "2i", 0.2113, 0.9121, 0.0911], ["O", "2i", 0.3255, 0.2418, 0.3322], ["O", "2i", 0.3265, 0.5932, 0.4395], ["O", "2i", 0.3392, 0.3633, 0.5879], ["O", "2i", 0.3819, 0.0036, 0.8874], ["O", "2i", 0.4216, 0.884, 0.6562], ["O", "2i", 0.4437, 0.6574, 0.8214]], "relaxed_in": "r²SCAN", "starting_structure": "a measured one from the Crystallography Open Database"}, "values": {"gap_slope_with_pressure_meV_per_GPa": null, "gap_slope_with_log_volume_eV": -1.01, "least_direct_gap_slope_with_log_volume_eV": -1.07, "hydrostatic_bulk_modulus_GPa": null}, "ground_state": {"method": "r²SCAN", "program": "dft", "energy_above_hull_meV_per_atom": 0, "band_gap_eV": 1.59, "band_gap_with_spin_orbit_eV": 1.49, "magnetic_order": "none"}, "notes_on_the_results": {"notes": ["With 2% less and more volume (steps of 0.02 in ln V), and the shape and atoms relaxed, the pressure changes by +0.40 and −0.31 GPa, which is a bulk modulus of 17.9 GPa. Each 1% of volume changes a by 0.11%, b by 0.78% and c by 0.45%, and the angles too. Since layers, chains and molecules are too easily squeezed without dispersion forces, that modulus can't be trusted, and nor can a slope per GPa, so neither counts as a result.", "The r²SCAN gap changes by +20 meV when squeezed and by −20 meV when stretched, so dE/d ln V is −1.01 eV and dE/dP is 56.7 meV per GPa.", "The least direct gap changes by +22 meV when squeezed and by −21 meV when stretched, so its dE/d ln V is −1.07 eV and its dE/dP is 59.5 meV per GPa.", "The remaining notes are on the crystal's structure and ground state.", "The ground state's band edges weren't searched for again with spin–orbit coupling, so its gap with that may be too wide."]}, "run_times": {"this_property": ["r²SCAN relaxation in a fixed cell, 11 runs (38 atoms, 80 k-points): from 88 s (3 steps) to 6.4 min (8 steps) on 16 vCPUs (Intel Xeon), summing to 51 min.", "r²SCAN single point with band energies, 3 runs (38 atoms, 18 k-points, bands at 65 k-points): 55 to 99 s each on 16 vCPUs (Intel Xeon), summing to 3.5 min.", "Together these used 15 vCPU-hours."]}}